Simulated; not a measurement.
{"formula": "SrHfTe3", "space_group": "C2", "property": "electric field gradients and quadrupole couplings", "method": {"name": "r²SCAN+rVV10", "program": "dft", "known_error": "In our tests on 74 crystals, 83 quadrupole couplings of various elements lay typically 10% from the measured ones, and within 25% four times in five, though small ones can be far off."}, "notes": ["The gradients are for atoms at rest. Vzz is the tensor's principal value of largest size. A coupling is the size of eQVzz/h, for the isotope's tabulated quadrupole moment Q (Stone, IAEA, INDC(NDS)-0833, 2021). A site's number counts its element's sites in the structure's order.", "Spin–orbit coupling is left out, which can move the gradients at and beside Hf and Te. In our tests it moved some heavy elements' by next to nothing, and Bi's in Bi₂Se₃ by over half.", "The remaining notes are on the crystal's structure and ground state.", "Without spin–orbit coupling, a narrow gap in r²SCAN+rVV10 of a compound of Sb, Te, Hg or Tl can be too wide as well as too narrow.", "With spin–orbit coupling a gap in r²SCAN+rVV10 is usually too narrow, so it needn't be nearer the real one than the gap without."], "caution": "Some of these results are doubtful; see the notes after them.", "structure": {"cell": {"a": 7.393, "b": 12.978, "c": 7.88, "beta": 106.87}, "sites": [["Sr", "2a", 0, 0, 0], ["Sr", "2b", 0, 0.1479, 0.5], ["Hf", "2a", 0, 0.3293, 0], ["Hf", "2a", 0, 0.665, 0], ["Te", "4c", 0.193, 0.4982, 0.227], ["Te", "4c", 0.2416, 0.6867, 0.7706], ["Te", "4c", 0.2497, 0.3165, 0.7749]], "relaxed_in": "r²SCAN+rVV10", "starting_structure": "a calculated one from the Alexandria database"}, "values": {"sites": {"Sr1": {"Vzz_1e21_V_per_m2": 0.74, "asymmetry": 0.51, "isotope": "87Sr", "quadrupole_coupling_size_MHz": 5.44, "highest_NQR_line_MHz": 0.887}, "Sr2": {"Vzz_1e21_V_per_m2": -1.46, "asymmetry": 0.37, "isotope": "87Sr", "quadrupole_coupling_size_MHz": 10.7, "highest_NQR_line_MHz": 1.77}, "Hf1": {"Vzz_1e21_V_per_m2": -5.21, "asymmetry": 0.84, "Vzz_axis": "at 59° to its shortest bond (to Te)", "isotope": "177Hf", "quadrupole_coupling_size_MHz": 425, "highest_NQR_line_MHz": 84.0}, "Hf2": {"Vzz_1e21_V_per_m2": 6.23, "asymmetry": 0.61, "Vzz_axis": "at 30° to its shortest bond (to Te)", "isotope": "177Hf", "quadrupole_coupling_size_MHz": 508, "highest_NQR_line_MHz": 105}, "Te1": {"Vzz_1e21_V_per_m2": -5.27, "asymmetry": 0.9}, "Te2": {"Vzz_1e21_V_per_m2": 4.78, "asymmetry": 0.95}, "Te3": {"Vzz_1e21_V_per_m2": -5.26, "asymmetry": 0.91}}}, "ground_state": {"method": "r²SCAN+rVV10", "program": "dft", "energy_above_hull_meV_per_atom": 96, "magnetic_order": "none"}, "notes_on_the_results": {"notes": ["Where the asymmetry is near 1, Vzz's sign and axis say little.", "The remaining notes are on the crystal's structure and ground state.", "Another structure of this formula, one built by analogy with a form of SrHfS₃, in space group Pnma, lies 21 meV per atom below the crystal."]}, "run_times": {"this_property": ["r²SCAN+rVV10 single point with electric field gradients (10 atoms, 108 k-points): 9 s on 16 vCPUs (AMD EPYC)."]}}